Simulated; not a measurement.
{"material": "Nb(110) on YOF(0001) (rhombohedral oxyfluoride structure)", "family": "metal films on oxides and halides", "design": {"metal": "Nb(110)", "substrate": "YOF(0001)"}, "interface": "Nb(110) on YOF(0001) (rhombohedral oxyfluoride structure)", "metal_structure": "bcc", "model": "A clean film on a clean face, at 0 K. It is strained to a common cell with at least six of its atoms to a layer, and never to a smaller one or a multiple of that, even where the two lattices match, so it usually meets the face at many different sites. The work of adhesion is the work to part them, or twice the metal's surface energy if that is less. The contact angle follows from it by the Young–Dupré equation.", "method": "r²SCAN+rVV10 with PAW at 450 eV, in the DFT code. The learned potential PET-MAD searched for the face's reconstruction and the film's placing, and DFT relaxed the lowest that it found, with the ceramic's lower half held and the film's outer layers rigid. There is no dipole correction. Each material's crystal and surface energy, and an insulator's band edges, were calculated once beforehand, and aren't among this design's timed runs.", "check_against_measurements": {"summary": "The work of adhesion was compared with published wetting, mostly read at second hand (Harding 1970, Ogino 1973, Li 1992, Gladkikh 2015, and others). Nearly all is of liquid drops, whose works were divided by 0.78, the median ratio of the liquids' measured tensions to the calculated surface energies. On 46 pairs, changes were 0.73 J/m² off, against 0.84 for predicting none, but changes of substrate alone were no better than predicting none, and Fe, Co and Ni on silica came out about 1 J/m² too low. So the least change is supported only for a change of metal. A single contact angle, fitted to all pairs, does better, at 0.60. Pairs that reacted in the laboratory were left out, though some are allowed here, such as Ti on MgO. The angle was not scored, and the height and the barrier are unchecked. Three pairs that were found later, on Y₂O₃ and BaTiO₃, were missed by 0.4 to 0.6 J/m², and leave those figures nearly as they are. Only 16 of the listed crystals were compared, so the rest are unchecked, as are films of Sb, Bi and compounds.", "properties": {"work of adhesion": {"bar": "missed, with an error in a change of 0.73 J/m² where at most 0.45 was allowed, and 73% of signs right where 80% were needed", "least_change_taken_as_resolved": "0.8 J/m²"}}, "failed": {"a work of adhesion's change between two substrates": "an error in a change of 0.68 J/m², against a bar of 0.45 and 0.60 for predicting no change"}}, "work_of_adhesion_J_per_m2": 0.64, "work_to_part_J_per_m2": 0.64, "work_to_part_before_sides_relax_J_per_m2": 0.82, "work_to_part_by_PET_MAD_J_per_m2": 0.51, "given_back_as_sides_relax_J_per_m2": {"film": 0.12, "ceramic": 0.06}, "contact_angle_degrees": 138, "metal_surface_energy_J_per_m2": 2.48, "ceramic_surface_energy_mean_of_both_faces_J_per_m2": 0.68, "first_layer_above_highest_ceramic_atom_angstrom": 2.32, "first_layer_to_nearest_ceramic_atom": {"Nb–F": {"least_angstrom": 2.26, "mean_angstrom": 2.69, "film_atoms": 8, "film_atoms_near_the_least": 5, "near_means_within_angstrom": 0.35}, "Nb–Y": {"least_angstrom": 3.64, "mean_angstrom": 3.74, "film_atoms": 8, "film_atoms_near_the_least": 8, "near_means_within_angstrom": 0.35}, "Nb–O": {"least_angstrom": 4.05, "mean_angstrom": 4.25, "film_atoms": 8, "film_atoms_near_the_least": 6, "near_means_within_angstrom": 0.35}}, "in_the_top_angstrom_of_a_cell_of_the_bare_face": "1 F", "area_angstrom2": 62.1, "film_principal_strains": [0.0154, -0.0051], "angle_as_laid_between_film_shortest_in_plane_bond_and_face_shortest_repeat_degrees": 25.3, "k_mesh": [4, 3, 1], "electron_barrier_with_HSE06_edges_eV": 2.27, "ceramic_HSE06_gap_on_its_mesh_eV": 6.66, "barrier_range_over_the_middle_atoms_eV": 0.2, "barrier_definition": "The bulk's HSE06 conduction edge, lined up on the electrostatic potential at the slab's middle atoms, less the slab's r²SCAN+rVV10 Fermi level. The range is the span of those atoms' line-ups. That span is between single sites of a thin, relaxed slab, and isn't the mean's error. In 173 test designs the innermost atoms alone moved the mean by at most about 0.25 eV.", "bulk_HSE06_and_r2SCAN_edges_seconds_on_16_CPUs": 13, "crystals": ["YOF is indexed in R-3m, with a = 3.786 Å, c = 18.834 Å, as DFT relaxed it. It started from the Crystallography Open Database's entry 2106385, which PET-MAD relaxed first."], "structure_relaxed_by_PET_MAD": {"cell_angstrom": [[5.679, 3.279, 0.0], [-1.893, 9.836, 0.0], [0.0, 0.0, 31.622]], "elements": ["F", "F", "F", "F", "F", "Y", "Y", "Y", "Y", "Y", "O", "O", "O", "O", "O", "O", "O", "O", "O", "O", "Y", "Y", "Y", "Y", "Y", "F", "F", "F", "F", "F", "F", "F", "F", "F", "F", "Y", "Y", "Y", "Y", "Y", "O", "O", "O", "O", "O", "O", "O", "O", "O", "O", "Y", "Y", "Y", "Y", "Y", "F", "F", "F", "F", "F", "Nb", "Nb", "Nb", "Nb", "Nb", "Nb", "Nb", "Nb", "Nb", "Nb", "Nb", "Nb", "Nb", "Nb", "Nb", "Nb", "Nb", "Nb", "Nb", "Nb", "Nb", "Nb", "Nb", "Nb", "Nb", "Nb", "Nb", "Nb", "Nb", "Nb", "Nb", "Nb"], "positions_angstrom": [[-0.001, 6.556, 5.5], [1.892, 9.835, 5.5], [3.785, 13.114, 5.5], [1.892, 3.278, 5.5], [3.785, 6.556, 5.5], [1.892, 7.649, 6.562], [3.786, 10.928, 6.562], [-0.0, 10.928, 6.562], [3.786, 4.37, 6.562], [-0.0, 4.37, 6.562], [3.785, 8.742, 7.126], [-0.001, 8.742, 7.126], [1.892, 12.021, 7.126], [-0.001, 2.185, 7.126], [1.892, 5.464, 7.126], [1.893, 7.65, 8.813], [3.786, 10.928, 8.813], [-0.0, 10.928, 8.813], [3.786, 4.371, 8.813], [-0.0, 4.371, 8.813], [3.786, 8.743, 9.375], [-0.0, 8.743, 9.375], [1.893, 12.021, 9.375], [-0.0, 2.185, 9.375], [1.893, 5.464, 9.375], [-0.0, 6.558, 10.426], [1.893, 9.836, 10.426], [0.0, 0.0, 10.426], [1.893, 3.279, 10.426], [3.786, 6.558, 10.426], [3.779, 8.754, 11.85], [-0.001, 8.748, 11.844], [3.777, 2.182, 11.848], [0.001, 2.186, 11.845], [1.897, 5.458, 11.85], [-0.011, 6.566, 12.829], [1.889, 9.839, 12.837], [3.785, 13.118, 12.834], [1.891, 3.279, 12.836], [3.784, 6.549, 12.829], [1.889, 7.642, 13.425], [3.78, 10.953, 13.445], [-0.016, 10.922, 13.45], [3.801, 4.357, 13.443], [-0.011, 4.38, 13.425], [-0.037, 6.58, 15.159], [1.913, 9.837, 15.14], [3.78, 13.114, 15.245], [1.9, 3.299, 15.138], [3.786, 6.519, 15.15], [1.896, 7.634, 15.65], [3.767, 10.921, 15.679], [0.001, 10.935, 15.684], [3.766, 4.366, 15.677], [-0.013, 4.386, 15.649], [3.768, 8.601, 16.837], [0.193, 8.775, 16.889], [1.797, 11.974, 16.81], [0.107, 2.343, 16.89], [1.78, 5.516, 16.845], [6.069, 3.538, 19.27], [6.318, 6.275, 18.988], [6.637, 9.161, 19.042], [6.678, 12.21, 18.98], [8.969, 5.209, 18.949], [9.108, 8.058, 19.346], [3.644, 7.791, 19.019], [3.936, 10.473, 19.364], [4.651, 2.725, 21.466], [4.882, 5.617, 21.424], [5.121, 8.434, 21.393], [5.38, 11.314, 21.433], [7.488, 4.359, 21.405], [7.717, 7.217, 21.424], [7.938, 10.107, 21.388], [8.184, 12.964, 21.426], [6.062, 3.542, 23.792], [6.299, 6.411, 23.792], [6.536, 9.28, 23.792], [6.772, 12.148, 23.792], [8.902, 5.181, 23.792], [9.139, 8.05, 23.792], [3.696, 7.64, 23.792], [3.933, 10.509, 23.792], [4.643, 2.722, 26.122], [4.879, 5.591, 26.122], [5.116, 8.46, 26.122], [5.353, 11.329, 26.122], [7.482, 4.361, 26.122], [7.719, 7.23, 26.122], [7.956, 10.099, 26.122], [8.192, 12.968, 26.122]]}, "structure_relaxed_by_DFT": {"cell_angstrom": [[5.679, 3.279, 0.0], [-1.893, 9.836, 0.0], [0.0, 0.0, 31.622]], "elements": ["F", "F", "F", "F", "F", "Y", "Y", "Y", "Y", "Y", "O", "O", "O", "O", "O", "O", "O", "O", "O", "O", "Y", "Y", "Y", "Y", "Y", "F", "F", "F", "F", "F", "F", "F", "F", "F", "F", "Y", "Y", "Y", "Y", "Y", "O", "O", "O", "O", "O", "O", "O", "O", "O", "O", "Y", "Y", "Y", "Y", "Y", "F", "F", "F", "F", "F", "Nb", "Nb", "Nb", "Nb", "Nb", "Nb", "Nb", "Nb", "Nb", "Nb", "Nb", "Nb", "Nb", "Nb", "Nb", "Nb", "Nb", "Nb", "Nb", "Nb", "Nb", "Nb", "Nb", "Nb", "Nb", "Nb", "Nb", "Nb", "Nb", "Nb", "Nb", "Nb"], "positions_angstrom": [[-0.001, 6.556, 5.5], [1.892, 9.835, 5.5], [3.785, 13.114, 5.5], [1.892, 3.278, 5.5], [3.785, 6.556, 5.5], [1.892, 7.649, 6.562], [3.786, 10.928, 6.562], [-0.0, 10.928, 6.562], [3.786, 4.37, 6.562], [-0.0, 4.37, 6.562], [3.785, 8.742, 7.126], [-0.001, 8.742, 7.126], [1.892, 12.021, 7.126], [-0.001, 2.185, 7.126], [1.892, 5.464, 7.126], [1.893, 7.65, 8.813], [3.786, 10.928, 8.813], [-0.0, 10.928, 8.813], [3.786, 4.371, 8.813], [-0.0, 4.371, 8.813], [3.786, 8.743, 9.375], [-0.0, 8.743, 9.375], [1.893, 12.021, 9.375], [-0.0, 2.185, 9.375], [1.893, 5.464, 9.375], [0.0, 6.558, 10.426], [1.893, 9.836, 10.426], [0.0, 0.0, 10.426], [1.893, 3.279, 10.426], [3.786, 6.558, 10.426], [3.784, 8.753, 11.799], [0.006, 8.746, 11.796], [3.78, 2.184, 11.796], [0.004, 2.192, 11.796], [1.9, 5.46, 11.799], [-0.008, 6.574, 12.837], [1.903, 9.84, 12.833], [3.784, 13.115, 12.844], [1.899, 3.289, 12.833], [3.795, 6.546, 12.836], [1.902, 7.64, 13.398], [3.788, 10.954, 13.407], [-0.012, 10.925, 13.407], [3.807, 4.363, 13.407], [-0.005, 4.388, 13.398], [-0.033, 6.595, 15.112], [1.928, 9.846, 15.079], [3.776, 13.11, 15.188], [1.914, 3.308, 15.08], [3.802, 6.516, 15.11], [1.909, 7.64, 15.651], [3.774, 10.922, 15.701], [0.004, 10.935, 15.65], [3.774, 4.37, 15.699], [-0.002, 4.395, 15.655], [3.757, 8.639, 16.726], [0.213, 8.819, 16.782], [1.768, 11.958, 16.73], [0.162, 2.333, 16.786], [1.794, 5.505, 16.717], [6.075, 3.546, 19.206], [6.303, 6.292, 19.002], [6.568, 9.169, 19.063], [6.671, 12.194, 18.988], [8.949, 5.196, 18.945], [9.074, 8.067, 19.303], [3.628, 7.719, 19.055], [3.912, 10.44, 19.306], [4.644, 2.718, 21.357], [4.869, 5.601, 21.353], [5.105, 8.408, 21.337], [5.359, 11.31, 21.351], [7.481, 4.355, 21.345], [7.709, 7.195, 21.371], [7.911, 10.109, 21.338], [8.16, 12.966, 21.372], [6.057, 3.535, 23.662], [6.294, 6.404, 23.662], [6.53, 9.272, 23.662], [6.767, 12.141, 23.662], [8.897, 5.174, 23.662], [9.133, 8.043, 23.662], [3.691, 7.633, 23.662], [3.928, 10.502, 23.662], [4.637, 2.715, 25.992], [4.874, 5.584, 25.992], [5.111, 8.453, 25.992], [5.347, 11.322, 25.992], [7.477, 4.354, 25.992], [7.714, 7.223, 25.992], [7.95, 10.092, 25.992], [8.187, 12.961, 25.992]]}, "run_times": ["search of a film's placings with PET-MAD (92 atoms): 81 s on 16 vCPUs (AMD EPYC).", "r²SCAN+rVV10 relaxation of a slab, 5 runs (32 to 92 atoms): 24 to 390 s each on 16 vCPUs (AMD EPYC, Intel Xeon).", "r²SCAN+rVV10 levels of a slab (92 atoms): 59 s on 16 vCPUs (AMD EPYC)."]}